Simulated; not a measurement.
{"formula": "RbSrMnCl5", "space_group": "C2/c", "property": "refractive index and optical absorption", "method": {"name": "r²SCAN+U+rVV10 by independent particles, moved to HSE06's gap, without excitons, local fields, phonons or spin–orbit coupling", "program": "dft", "known_error": "We have no test on magnets, and in our tests on 54 other crystals with direct gaps over 1.2 eV, it missed the refractive index measured below the gap by 3% on average."}, "notes": ["In a magnet one shift for all transitions is crude, and those within an ion's own shell, which colour many such crystals, are missing.", "The onsets share the error of HSE06's gap. We have no test on such salts of divalent manganese, and in our tests on ten ionic halides without moments, to which it gave 4 to 6 eV, HSE06 was 1.1 to 2.6 eV narrower than the measured band gap.", "The remaining notes are on the crystal's structure and ground state.", "In our tests on five chlorides and bromides, the gap in r²SCAN with a U was up to 1.5 eV too narrow.", "r²SCAN+U+rVV10 can choose the wrong magnetic order, or give one to a crystal that really has none."], "caution": "The crystal's structure or ground state is in some doubt; see the notes after the results.", "structure": {"cell": {"a": 9.021, "b": 12.48, "c": 9.872, "beta": 111.81}, "sites": [["Rb", "4e", 0, 0.3525, 0.25], ["Sr", "4a", 0, 0, 0], ["Mn", "4e", 0, 0.6829, 0.25], ["Cl", "4e", 0, 0.1004, 0.25], ["Cl", "8f", 0.1241, 0.2077, 0.6267], ["Cl", "8f", 0.1709, 0.4294, 0.9399]], "relaxed_in": "r²SCAN+U+rVV10 (U = 1.7 eV on Mn)", "starting_structure": "a calculated one from the Alexandria database"}, "values": {"refractive_index_at_long_wavelengths": 1.6, "electronic_permittivity": 2.57, "refractive_index_at_589_nm": 1.62, "refractive_index_at_589_nm_by_polarisation": {"nearly perpendicular to the bc plane": 1.61, "at 7° from c": 1.63, "along b": 1.63}, "birefringence_at_long_wavelengths": 0.017, "birefringence_at_589_nm": 0.018, "abbe_number": 45, "onset_of_direct_absorption_at_1_per_μm_eV": 5.8, "onset_above_band_gap_eV": 0.22, "onset_of_direct_absorption_at_10_per_μm_eV": 6.76, "direct_absorption_at_589_nm_per_μm": 0, "efficiency_of_an_ideal_solar_cell_0.5_μm_thick_by_direct_absorption_percent": 0.0}, "ground_state": {"method": "r²SCAN+U+rVV10", "program": "dft", "energy_above_hull_meV_per_atom": 90, "magnetic_order": "ferromagnetic", "kind_of_order_is_decided_in_this_method": false}, "notes_on_the_results": {"notes": ["Every transition is moved up by 0.83 eV, which makes the least direct gap 5.57 eV, as in HSE06. That is also its band gap.", "The transition across r²SCAN+U+rVV10's least direct gap, at Γ, is allowed: its Kane energy 2|p|²/m is 1.12 eV, as a mean over polarisations.", "Some polarisation reaches 1 per μm at 5.65 eV, and at 5.83 eV all of them do, a spread of 0.18 eV. The first polarisation lies at 6° from a and the last at 4° from c, 78° apart.", "Up to 13 eV, the mean ε₂, smoothed by 0.1 eV, has peaks of 1.8 at 7.2 eV and 3.5 at 9.2 eV.", "The remaining notes are on the crystal's structure and ground state.", "The magnetic order is undecided, since the lowest states are too close to rank with confidence.", "The gap depends on the order: in r²SCAN+U+rVV10 and on the same k-points, another state, with opposed spins and no net moment, has a gap that is 0.26 eV wider."]}, "run_times": {"this_property": ["HSE06 single point with band energies (16 atoms, 12 k-points, bands at 4 k-points, spin-polarised): 38 s on 16 vCPUs (Intel Xeon).", "r²SCAN+U+rVV10 single point with independent-particle optics (16 atoms, 84 k-points, 184 bands, k·p interpolation between the k-points, spin-polarised): 2.4 min on 16 vCPUs (Intel Xeon).", "r²SCAN+U+rVV10 single point with independent-particle optics (16 atoms, 84 k-points, 1 k-point for the optics, 69 empty bands, spin-polarised): 73 s on 16 vCPUs (Intel Xeon).", "Together these used 67 vCPU-minutes."]}}